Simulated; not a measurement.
{"series": "Guests put into the same voids of amorphous W₆₄B₂₀N₁₆, in which only the guest changes", "guest": "Bi", "host": "amorphous W₆₄B₂₀N₁₆", "what": "One extra Bi atom, put in turn into each cell's roomiest void and the roomiest that lies 4.5 Å or more from that, and the lowest way that was found out of the place in which it comes to rest. That can be the site of a host atom, which it has pushed away. These are single hops, often uphill or with neighbours moving too, and not a path across the film.", "method": "Plane-wave PAW DFT in our DFT code, in neutral cells at the host's own lattice, with a Gaussian smearing of 0.1 eV and no vibrational terms. r²SCAN relaxed the atoms to about 0.025 eV/Å, and ran climbing-image elastic bands to 0.06, at the one k-point (¼, ¼, ¼) and without the program's default test that a top has only one unstable direction. Its energies are single points with a search for lower electronic states, on a shifted 2×2×2 mesh, with a smooth cutoff centred on 510 eV, and are extrapolated to no smearing. PBEsol and RPBE have the same structures, scaled to the host's volume in that functional, with no relaxation or search of their own, so a very low barrier can come out negative. They start from r²SCAN's state, or for a foreign guest from V to Ni afresh, with a moment on it.", "search": "The learned potential PET-MAD-S 1.6 let the guest fall, up to six times, to any lower state that it found within 2 Å or behind a barrier under 0.3 eV. It then pulled it in up to 16 directions until it rested in a well 2 Å or more away, and relaxed up to six of those paths. r²SCAN ran up to four of the lowest. From r²SCAN's start, another learned potential then made bands to up to 32 points around the guest, and r²SCAN ran up to three of the lowest. Where r²SCAN met a lower start, both searches proposed again from there, for up to six rounds in all. r²SCAN's lowest band from the last start that moves the guest 1.8 Å or more is given, with any that ends in a well preferred. In 2 of the voids a like guest's result pointed to a much lower path or site, so its path, or its whole structure with this guest in its place, was tried too, with more rounds from any lower start. ", "definitions": "The solution energy is the cell's with the guest, less the host's and that of an atom of the guest's element. Where the host relaxed to a lower state once the guest was taken out, that state is the reference (host_settled_by_eV). The barrier is the path's top over its start, and the top over the element is the sum of those two. Any settling of the glass along the path counts in its top and end. Where the guest's resting place includes the chief moves of a still lower state, which the same cell reached once a guest was taken out in another run, that one is the reference (host_settled_in_another_run_by_eV). An element's reference is its crystal, relaxed in each functional: rhombohedral Bi. A rate is (kT/h) exp(−barrier/kT), with that prefactor assumed, for a guest that is already at the start. It ignores the hop back, and so is no rate of diffusion. Neighbours lie within 0.45 Å of the sum of the two covalent radii. Charges and volumes are Bader's, and are null where the program warned of unstable basins at or beside the guest, and for Be, whose charges proved erratic. Moments are Hirshfeld's, and in a host that is otherwise no magnet a small one on the cell alone may be an artefact. atoms_near lists those within 3.6 Å of the guest, by their x, y and z from it in Å. band is at the one k-point, and gives each image's distance of the guest from its start in Å, and its energy in eV. Of the other bands, an unfinished one was usually stopped as too high, so its top is no saddle, and one to no well ends under 0.05 eV below its top. band's_warnings are the program's own codes. estimated_change_at_a_relaxed_volume_eV comes from the pressures and the bulk modulus, and isn't included in any value.", "lab_check": "This missed its check. It rests on three loose measurements of Cu's activation energy, with a mark of 25% on average. The last probably includes the energy of solution, and our mean top over the element is 58% under it. We found no value that we could use for amorphous Ta–N, Ta–Si–N, Ti–Si–N, W–N or a carbide. In 32 scored cases in metallic glasses the same barrier was on average 53% off, and too low in all. So these single hops' barriers and rates shouldn't be taken for those of long-range diffusion. No solution energy was checked.", "known_errors": "Sites differ, so in nitrides and carbides a case's mean solution energy has a standard error of about 0.24 eV (34% of its typical size), and its mean barrier one of 0.23 eV (18%). In other hosts those are 0.16 eV (26%) and 0.18 eV (16%). A missed path leaves a barrier too high, and a missed site leaves a solution energy too high and usually its barrier too low. A settling of the glass that no run exposed counts as binding, and leaves a solution energy too low. The later rounds of the search lowered the first round's top by over 0.1 eV in 161 of 791 voids. In 5% of hops the motion across the top is chiefly the host's, so the barrier of the guest's own step may differ. In 15 cases, a search twice as hard from another seed moved 90 solution energies by a mean of 0.24 eV (31% of their mean size): 22 down and 14 up by over 0.1 eV, and at worst by 2.0. It moved 88 barriers by a mean of 0.29 eV (22% of their mean size): 22 down and 24 up by over 0.1 eV, and at worst by 2.5. It moved those 15 cases' mean barriers by a mean of 0.16 eV (12% of their mean size). Going from the one k-point to the mesh moved 1309 barriers of voids and vacancies by a mean of 0.05 eV (5% of their mean size), and a 3×3×3 mesh then moved 16 voids' barriers by a mean of 0.02 eV (1% of their mean size). VASP's r²SCAN, on the same structures, differed from 23 barriers by a mean of 0.005 eV (0.5% of their mean size). The test of a top's order left 13 voids' barriers unchanged, 12 of them in metallic glasses. Three more, in trial cells of nitrides, gave no comparison, as the repeat found a lower start. No larger cell was tried.", "the_host": {"cells": "3 periodic cells with no surface, chosen from four or five for a low energy and no strong Bragg peak, though so small a cell can be partly ordered or demixed. Learned potentials quenched them from the melt (NEP89, under 1 GPa, at about 10 and 200 K/ps; PET-MAD-S 1.6 at about 400 K/ps), with springs to keep hot anions from pairing. The learned PET-MAD-S 1.6 annealed each briefly and kept whichever of 630 or more local disturbances, swaps of unlike atoms among them, lowered it, and r²SCAN relaxed it to about zero stress. Such a glass can still settle further, and a deposited film can be more porous, less pure or crystalline.", "atoms_in_a_cell": {"B": 22, "N": 18, "W": 70}, "in_r²SCAN_without_spin": {"density_g_cm3": 16.06, "one_cell's_rough_bulk_modulus_GPa": 290, "states_at_the_Fermi_level_per_eV_and_atom": 0.43, "mean_Bader_charges_e": {"B": -0.95, "N": -1.54, "W": 0.7}}}, "over_the_voids": {"solution_energy_eV": {"count": 6, "mean": {"r²SCAN": 2.69, "PBEsol": 2.37, "RPBE": 2.64}, "r²SCAN's_range": [1.41, 3.92], "r²SCAN's_standard_error": 0.37, "methods'_agreement_beyond_0.05_eV": {"on_each_member's_sign": {"agree": 6, "disagree": 0}, "on_each_pair's_order": {"agree": 12, "disagree": 1, "too_close_to_tell": 2}}}, "barrier_eV": {"count": 6, "mean": {"r²SCAN": 3.65, "PBEsol": 3.78, "RPBE": 3.4}, "r²SCAN's_range": [3.13, 5.23], "r²SCAN's_standard_error": 0.32, "methods'_agreement_beyond_0.05_eV": {"on_each_member's_sign": {"agree": 6, "disagree": 0}, "on_each_pair's_order": {"agree": 12, "disagree": 1, "too_close_to_tell": 2}}}, "top_over_the_element_eV": {"count": 6, "mean": {"r²SCAN": 6.34, "PBEsol": 6.16, "RPBE": 6.03}, "r²SCAN's_range": [5.65, 7.36], "r²SCAN's_standard_error": 0.3, "methods'_agreement_beyond_0.05_eV": {"on_each_member's_sign": {"agree": 6, "disagree": 0}, "on_each_pair's_order": {"agree": 13, "disagree": 2}}}}, "voids": [{"cell": 1, "solution_energy_eV": {"r²SCAN": 2.35, "PBEsol": 2.13, "RPBE": 2.37}, "barrier_eV": {"r²SCAN": 3.48, "PBEsol": 3.79, "RPBE": 3.35}, "top_over_the_element_eV": {"r²SCAN": 5.83, "PBEsol": 5.91, "RPBE": 5.72}, "end_over_start_eV": {"r²SCAN": 3.39, "PBEsol": 3.7, "RPBE": 3.28}, "log10_of_the_hop's_rate_per_s": {"100 °C": {"r²SCAN": -34.1, "PBEsol": -38.2, "RPBE": -32.3, "spread": 5.9}, "400 °C": {"r²SCAN": -12.9, "PBEsol": -15.2, "RPBE": -11.9, "spread": 3.3}}, "in_r²SCAN": {"start's_distance_from_the_void_Å": 0.3, "at_the_start": {"neighbours": {"W": {"count": 10, "shortest_Å": 2.62, "mean_Å": 3.02}}, "charge_e": -0.06, "volume_Å³": 20.3, "moment_μB": 0.0, "atoms_near": "W -1.30 -2.24 -0.33; W 1.39 0.86 2.11; N 1.44 -1.13 1.97; N -1.59 1.80 1.43; W 0.74 -0.80 -2.60; W 1.58 1.96 -1.29; W -1.16 1.09 -2.40; W -1.20 2.63 -0.31; B 1.05 -2.57 -1.07; N -2.72 1.11 -0.98; N 1.37 2.62 1.09; W -1.12 0.71 2.99; W 2.99 -1.21 -0.73; W -3.28 0.56 0.89; W 1.44 -2.91 1.17"}, "host_atoms_displaced_over_1_Å_at_the_start": {"B": 1, "N": 3, "W": 2}, "rise_in_the_cell's_pressure_on_insertion_GPa": 5.13, "estimated_change_at_a_relaxed_volume_eV": {"solution_energy": -0.4, "barrier": -0.45}, "at_the_top": {"neighbours": {"N": {"count": 1, "shortest_Å": 2.37, "mean_Å": 2.37}, "W": {"count": 10, "shortest_Å": 2.72, "mean_Å": 3.07}}, "charge_e": 0.0, "volume_Å³": 21.7, "moment_μB": 0.0, "atoms_near": "N 1.53 1.47 1.05; W -2.61 0.72 -0.23; W 1.09 -2.35 -0.97; W -0.36 -2.11 1.82; N -0.65 -1.96 -2.03; W 1.05 0.70 -2.69; W 1.14 0.56 2.71; W 1.78 2.42 -0.53; W -1.87 -2.43 -0.50; N 0.28 2.49 -1.90; W -1.98 -0.48 -2.63; W -0.89 2.74 1.80; W -1.75 0.53 3.03"}, "moving_most_across_the_top": "N, 6.9 Å from the guest", "at_the_end": {"neighbours": {"N": {"count": 1, "shortest_Å": 2.38, "mean_Å": 2.38}, "W": {"count": 10, "shortest_Å": 2.72, "mean_Å": 3.06}}, "charge_e": -0.01, "volume_Å³": 21.8, "moment_μB": 0.0}, "jump_Å": 2.29, "neighbours_left_behind": 5, "other_atoms_that_moved_over_1_Å": ["N 1.9", "W 1.7", "N 1.4", "W 1.2"], "band": [[0.0, 0.0], [0.2, 1.06], [0.1, 1.32], [0.1, 1.07], [0.5, 1.51], [1.1, 2.43], [1.6, 2.71], [2.0, 3.15], [2.1, 3.25], [2.3, 3.36], [2.3, 3.25]], "other_bands'_tops_eV": ["5.16 (unfinished)", "5.97 (unfinished)", "6.23 (unfinished)"], "moved_with_spin": false, "rise_in_the_cell's_pressure_from_start_to_top_GPa": 2.36}}, {"cell": 1, "took_the_site_of_a_host_atom": "N", "solution_energy_eV": {"r²SCAN": 1.41, "PBEsol": 1.46, "RPBE": 1.66}, "barrier_eV": {"r²SCAN": 5.23, "PBEsol": 5.1, "RPBE": 4.74}, "top_over_the_element_eV": {"r²SCAN": 6.64, "PBEsol": 6.55, "RPBE": 6.4}, "end_over_start_eV": {"r²SCAN": 4.82, "PBEsol": 4.68, "RPBE": 4.38}, "log10_of_the_hop's_rate_per_s": {"100 °C": {"r²SCAN": -57.7, "PBEsol": -56.0, "RPBE": -51.1, "spread": 6.6}, "400 °C": {"r²SCAN": -26.0, "PBEsol": -25.0, "RPBE": -22.3, "spread": 3.7}}, "in_r²SCAN": {"start's_distance_from_the_void_Å": 1.6, "at_the_start": {"neighbours": {"W": {"count": 9, "shortest_Å": 2.66, "mean_Å": 2.92}}, "charge_e": -0.21, "volume_Å³": 21.7, "moment_μB": 0.0, "atoms_near": "W 2.55 0.73 0.18; W -2.14 -1.53 -0.48; N 0.28 -0.09 -2.81; W -2.16 0.77 1.68; W 0.57 1.83 -2.16; W -1.09 -1.70 2.11; W 2.10 -0.78 -2.06; W 0.59 0.76 2.90; W -0.08 2.86 1.09; W -1.95 2.23 -1.10; N -2.66 0.20 -1.73; N 0.64 -1.27 2.90; N 2.62 0.44 2.25; W -0.56 -2.02 -2.89"}, "host_atoms_displaced_over_1_Å_at_the_start": {"B": 1, "N": 2, "W": 1}, "rise_in_the_cell's_pressure_on_insertion_GPa": 5.13, "estimated_change_at_a_relaxed_volume_eV": {"solution_energy": -0.4, "barrier": -0.47}, "at_the_top": {"neighbours": {"B": {"count": 1, "shortest_Å": 2.4, "mean_Å": 2.4}, "N": {"count": 1, "shortest_Å": 2.58, "mean_Å": 2.58}, "W": {"count": 8, "shortest_Å": 2.82, "mean_Å": 3.15}}, "charge_e": 0.42, "volume_Å³": 22.0, "moment_μB": 0.0, "atoms_near": "B 1.83 -0.62 1.41; N -0.80 -2.07 -1.32; N 0.96 0.22 -2.51; W -1.39 1.24 2.11; W -2.40 1.53 -0.47; W 2.29 -1.01 -1.73; W -0.85 0.95 -2.93; W 3.13 0.87 0.19; W -2.55 -0.98 -1.78; N -0.74 -1.40 2.86; N 0.35 1.55 2.89; W -3.05 -0.89 0.97; W 1.79 2.06 -1.99"}, "moving_most_across_the_top": "N, 3.3 Å from the guest", "at_the_end": {"neighbours": {"B": {"count": 1, "shortest_Å": 2.39, "mean_Å": 2.39}, "N": {"count": 1, "shortest_Å": 2.38, "mean_Å": 2.38}, "W": {"count": 7, "shortest_Å": 2.81, "mean_Å": 3.1}}, "charge_e": 0.42, "volume_Å³": 21.7, "moment_μB": 0.0}, "jump_Å": 3.35, "neighbours_left_behind": 7, "other_atoms_that_moved_over_1_Å": ["W 3.2", "B 1.7", "N 1.6"], "band": [[0.0, 0.0], [0.7, 0.44], [1.4, 1.22], [1.7, 3.67], [2.1, 4.57], [1.7, 4.16], [1.6, 3.74], [1.5, 3.18], [2.6, 3.58], [2.9, 4.88], [3.4, 4.47]], "other_bands'_tops_eV": ["7.83", "8.07"], "moved_with_spin": false, "rise_in_the_cell's_pressure_from_start_to_top_GPa": 2.48}}, {"cell": 2, "took_the_site_of_a_host_atom": "W", "doubts": ["Some of these results are doubtful; see the notes after them."], "solution_energy_eV": {"r²SCAN": 2.54, "PBEsol": 2.13, "RPBE": 2.42}, "barrier_eV": {"r²SCAN": 3.13, "PBEsol": 3.35, "RPBE": 2.89}, "top_over_the_element_eV": {"r²SCAN": 5.67, "PBEsol": 5.48, "RPBE": 5.3}, "end_over_start_eV": {"r²SCAN": 0.72, "PBEsol": 0.7, "RPBE": 0.85}, "log10_of_the_hop's_rate_per_s": {"100 °C": {"r²SCAN": -29.3, "PBEsol": -32.3, "RPBE": -26.1, "spread": 6.2}, "400 °C": {"r²SCAN": -10.3, "PBEsol": -11.9, "RPBE": -8.5, "spread": 3.4}}, "host_settled_in_another_run_by_eV": {"r²SCAN": 0.15}, "in_r²SCAN": {"start's_distance_from_the_void_Å": 1.6, "at_the_start": {"neighbours": {"B": {"count": 1, "shortest_Å": 2.72, "mean_Å": 2.72}, "W": {"count": 9, "shortest_Å": 2.81, "mean_Å": 3.1}}, "charge_e": 0.35, "volume_Å³": 21.5, "moment_μB": 0.0, "atoms_near": "N 0.90 2.03 -1.52; B 0.18 -2.70 0.34; W -0.67 0.21 2.72; N 0.24 -0.53 -2.78; W -0.56 -2.23 -1.83; B -1.69 2.01 1.46; W -2.22 1.89 -0.78; W 1.25 -1.60 2.24; W -1.72 -2.24 1.07; W -2.85 -0.80 -1.11; W 2.53 1.95 -0.44; W -0.09 3.31 -0.16; W -3.03 0.16 1.47; N 2.83 -0.58 -2.10"}, "host_atoms_displaced_over_1_Å_at_the_start": {"B": 1, "N": 1, "W": 1}, "rise_in_the_cell's_pressure_on_insertion_GPa": 5.4, "estimated_change_at_a_relaxed_volume_eV": {"solution_energy": -0.4, "barrier": -0.52}, "at_the_top": {"neighbours": {"B": {"count": 1, "shortest_Å": 2.55, "mean_Å": 2.55}, "W": {"count": 8, "shortest_Å": 2.8, "mean_Å": 3.12}}, "charge_e": 0.15, "volume_Å³": 24.0, "moment_μB": 0.0, "atoms_near": "B -1.70 1.73 0.80; W 1.16 -1.91 1.69; N 0.95 1.64 -2.16; W -2.23 1.44 -1.36; B 0.09 -2.99 -0.20; W -0.08 2.90 -0.78; W -2.89 -0.24 0.84; W 2.58 1.59 -1.13; W 2.25 0.74 2.20; W -0.01 2.51 2.05; N 1.03 -0.53 3.10; N 0.53 -1.14 -3.18; W -1.91 -2.84 0.23; W -1.17 -0.24 -3.36; N 2.75 -2.26 0.55"}, "moving_most_across_the_top": "W, 5.4 Å from the guest", "at_the_end": {"neighbours": {"W": {"count": 9, "shortest_Å": 2.77, "mean_Å": 2.97}}, "charge_e": -0.09, "volume_Å³": 21.0, "moment_μB": 0.0}, "jump_Å": 2.64, "neighbours_left_behind": 7, "other_atoms_that_moved_over_1_Å": ["W 5.0", "W 3.0", "N 1.8", "W 1.4"], "band": [[0.0, 0.0], [0.2, 0.52], [0.6, 0.94], [0.7, 1.59], [0.8, 3.23], [0.9, 2.58], [1.2, 2.35], [1.5, 1.24], [1.9, 2.27], [2.5, 2.39], [2.6, 0.88]], "other_bands'_tops_eV": ["5.43"], "moved_with_spin": false, "rise_in_the_cell's_pressure_from_start_to_top_GPa": 2.69}, "notes_on_the_results": {"doubts": ["The motion across the top is chiefly that of other atoms, so the barrier of the hopping atom's own step may differ."]}}, {"cell": 2, "solution_energy_eV": {"r²SCAN": 2.42, "PBEsol": 2.01, "RPBE": 2.4}, "barrier_eV": {"r²SCAN": 3.23, "PBEsol": 3.27, "RPBE": 3.03}, "top_over_the_element_eV": {"r²SCAN": 5.65, "PBEsol": 5.28, "RPBE": 5.43}, "end_over_start_eV": {"r²SCAN": 2.62, "PBEsol": 2.62, "RPBE": 2.48}, "log10_of_the_hop's_rate_per_s": {"100 °C": {"r²SCAN": -30.7, "PBEsol": -31.3, "RPBE": -28.1, "spread": 3.2}, "400 °C": {"r²SCAN": -11.0, "PBEsol": -11.3, "RPBE": -9.6, "spread": 1.7}}, "in_r²SCAN": {"start's_distance_from_the_void_Å": 1.1, "at_the_start": {"neighbours": {"W": {"count": 9, "shortest_Å": 2.7, "mean_Å": 2.99}}, "charge_e": -0.24, "volume_Å³": 22.2, "moment_μB": 0.0, "atoms_near": "W 1.67 -0.14 2.12; W 0.50 -1.98 -1.83; W -2.75 -0.20 0.59; B 1.63 2.04 1.23; W -0.88 1.72 -2.17; W -0.66 2.77 0.72; W -1.16 -2.57 1.06; W 2.16 0.47 -2.13; B -2.69 0.62 -1.45; N 2.47 -1.48 -1.45; N -2.42 1.71 1.29; W -0.72 -0.63 3.21; W -1.98 -1.17 -2.46; N 1.91 -2.11 1.92"}, "host_atoms_displaced_over_1_Å_at_the_start": {"B": 2, "N": 2, "W": 3}, "rise_in_the_cell's_pressure_on_insertion_GPa": 5.57, "estimated_change_at_a_relaxed_volume_eV": {"solution_energy": -0.49, "barrier": -0.31}, "at_the_top": {"neighbours": {"W": {"count": 9, "shortest_Å": 2.53, "mean_Å": 2.85}}, "charge_e": -0.2, "volume_Å³": 20.4, "moment_μB": 0.0, "atoms_near": "W -1.51 -1.57 -1.29; W -0.01 2.61 -0.43; W 2.34 -0.64 1.12; W 0.75 1.72 2.03; W 0.12 -1.18 2.53; B 2.41 1.49 0.13; W -0.01 1.05 -2.66; W 0.49 -2.91 0.32; W -2.18 0.22 2.29; B -2.05 0.21 -2.54; W 0.88 -1.94 -2.52"}, "moving_most_across_the_top": "the guest", "at_the_end": {"neighbours": {"W": {"count": 8, "shortest_Å": 2.64, "mean_Å": 2.83}}, "charge_e": -0.27, "volume_Å³": 20.8, "moment_μB": 0.0}, "jump_Å": 2.84, "neighbours_left_behind": 6, "other_atoms_that_moved_over_1_Å": ["N 2.6", "W 1.5", "W 1.1", "W 1.0"], "band": [[0.0, 0.0], [0.1, 1.01], [0.3, 1.33], [0.3, 1.4], [0.3, 1.14], [0.6, 1.97], [0.9, 2.67], [1.4, 3.19], [2.2, 2.91], [2.8, 2.69], [2.8, 2.71]], "band's_warnings": ["neb_end_point"], "other_bands'_tops_eV": ["3.19", "4.20 (unfinished)", "5.39 (unfinished)"], "moved_with_spin": false, "rise_in_the_cell's_pressure_from_start_to_top_GPa": 1.6}}, {"cell": 3, "solution_energy_eV": {"r²SCAN": 3.51, "PBEsol": 3.07, "RPBE": 3.16}, "barrier_eV": {"r²SCAN": 3.4, "PBEsol": 3.49, "RPBE": 3.14}, "top_over_the_element_eV": {"r²SCAN": 6.91, "PBEsol": 6.56, "RPBE": 6.29}, "end_over_start_eV": {"r²SCAN": 2.17, "PBEsol": 2.25, "RPBE": 2.03}, "log10_of_the_hop's_rate_per_s": {"100 °C": {"r²SCAN": -33.1, "PBEsol": -34.2, "RPBE": -29.5, "spread": 4.7}, "400 °C": {"r²SCAN": -12.3, "PBEsol": -13.0, "RPBE": -10.3, "spread": 2.7}}, "in_r²SCAN": {"start's_distance_from_the_void_Å": 0.6, "at_the_start": {"neighbours": {"W": {"count": 8, "shortest_Å": 2.67, "mean_Å": 2.94}}, "charge_e": -0.25, "volume_Å³": 22.2, "moment_μB": 0.0, "atoms_near": "W -2.64 -0.32 0.28; N 2.76 -0.28 -0.08; W 1.95 0.68 -1.90; W -0.66 2.29 1.59; W -1.22 0.99 -2.44; W 2.35 1.53 0.81; W -1.00 -2.68 0.66; W 2.00 -2.11 -0.48; N 0.94 -2.90 0.98; N 1.03 3.01 0.46; N -2.40 -2.14 -0.69; W 0.13 3.23 -1.31; N -1.18 -0.95 -3.17; B 1.92 -1.53 -2.58"}, "host_atoms_displaced_over_1_Å_at_the_start": {"B": 2, "N": 2, "W": 2}, "rise_in_the_cell's_pressure_on_insertion_GPa": 6.52, "estimated_change_at_a_relaxed_volume_eV": {"solution_energy": -0.63, "barrier": -0.44}, "at_the_top": {"neighbours": {"B": {"count": 1, "shortest_Å": 2.57, "mean_Å": 2.57}, "N": {"count": 1, "shortest_Å": 2.56, "mean_Å": 2.56}, "W": {"count": 8, "shortest_Å": 2.7, "mean_Å": 2.95}}, "charge_e": 0.1, "volume_Å³": 22.2, "moment_μB": 0.0, "atoms_near": "N -2.28 -0.48 1.06; B 2.31 -0.14 -1.10; W 2.36 -0.66 1.14; N -1.42 0.82 -2.19; W -2.66 0.15 -0.79; W 0.68 0.99 -2.53; W -0.97 -1.25 2.42; W -1.04 2.55 -1.08; W 2.14 2.09 -0.38; N 1.03 -1.30 2.55; W -2.09 1.56 1.69; N -0.42 -2.96 1.00; N 2.53 1.31 1.53; N 0.46 -0.91 -3.19; W 1.47 -2.12 -2.15; N 0.07 -3.23 -1.51"}, "moving_most_across_the_top": "the guest", "at_the_end": {"neighbours": {"N": {"count": 4, "shortest_Å": 2.34, "mean_Å": 2.48}, "W": {"count": 7, "shortest_Å": 2.83, "mean_Å": 3.08}}, "charge_e": 0.94, "volume_Å³": 19.5, "moment_μB": 0.0}, "jump_Å": 3.27, "neighbours_left_behind": 6, "other_atoms_that_moved_over_1_Å": ["W 2.5"], "band": [[0.0, 0.0], [0.1, 0.34], [0.2, 1.37], [0.3, 1.21], [0.2, 1.28], [0.1, 1.45], [0.2, 1.53], [0.8, 2.57], [2.1, 3.09], [3.0, 2.87], [3.3, 1.98]], "other_bands'_tops_eV": ["6.49", "10.33 (unfinished)"], "moved_with_spin": false, "rise_in_the_cell's_pressure_from_start_to_top_GPa": 1.97}}, {"cell": 3, "solution_energy_eV": {"r²SCAN": 3.92, "PBEsol": 3.45, "RPBE": 3.82}, "barrier_eV": {"r²SCAN": 3.44, "PBEsol": 3.7, "RPBE": 3.24}, "top_over_the_element_eV": {"r²SCAN": 7.36, "PBEsol": 7.15, "RPBE": 7.06}, "end_over_start_eV": {"r²SCAN": 3.21, "PBEsol": 3.28, "RPBE": 3.04}, "log10_of_the_hop's_rate_per_s": {"100 °C": {"r²SCAN": -33.6, "PBEsol": -37.1, "RPBE": -30.9, "spread": 6.2}, "400 °C": {"r²SCAN": -12.6, "PBEsol": -14.6, "RPBE": -11.1, "spread": 3.5}}, "in_r²SCAN": {"start's_distance_from_the_void_Å": 1.1, "at_the_start": {"neighbours": {"W": {"count": 10, "shortest_Å": 2.7, "mean_Å": 3.09}}, "charge_e": 0.15, "volume_Å³": 20.1, "moment_μB": 0.0, "atoms_near": "W -1.17 1.20 -2.11; N 0.78 -1.87 -1.81; W 0.95 -1.02 2.40; W -1.30 1.28 2.18; N -2.58 1.00 -0.73; B 1.54 2.24 0.89; W 1.77 1.85 -1.34; W 0.61 -2.86 -0.07; B 2.43 -1.66 0.52; N -0.42 -2.50 1.61; N 0.34 2.51 1.76; W 3.01 0.50 1.05; B -2.73 -1.73 -0.25; W -2.10 -1.45 2.05; W 2.85 -0.88 -1.60; W -1.36 -2.35 -2.05; N -0.89 -0.33 3.29; W 0.75 -0.56 -3.31"}, "host_atoms_displaced_over_1_Å_at_the_start": {"N": 2}, "rise_in_the_cell's_pressure_on_insertion_GPa": 4.82, "estimated_change_at_a_relaxed_volume_eV": {"solution_energy": -0.34, "barrier": -0.57}, "at_the_top": {"neighbours": {"W": {"count": 7, "shortest_Å": 2.57, "mean_Å": 2.95}}, "charge_e": -0.06, "volume_Å³": 23.3, "moment_μB": 0.0, "atoms_near": "W -1.41 2.10 -0.45; W 2.73 -0.30 -0.11; W 0.63 -2.51 0.92; W -1.75 -2.03 -0.78; W 1.52 2.59 0.15; N 2.07 -2.09 -0.78; B 2.19 -1.11 1.86; N -0.49 -1.90 2.50; N -2.90 1.47 0.55; W 2.14 1.43 -2.13; B -2.95 -1.26 1.03; W -1.96 -0.13 -2.80"}, "moving_most_across_the_top": "the guest", "at_the_end": {"neighbours": {"W": {"count": 8, "shortest_Å": 2.64, "mean_Å": 2.93}}, "charge_e": -0.22, "volume_Å³": 23.5, "moment_μB": 0.0}, "jump_Å": 2.13, "neighbours_left_behind": 4, "other_atoms_that_moved_over_1_Å": ["W 2.3", "N 1.7", "W 1.4", "W 1.1"], "band": [[0.0, 0.0], [0.2, 0.67], [0.3, 0.51], [0.3, 0.55], [0.4, 2.95], [0.5, 3.03], [0.5, 3.12], [0.4, 2.94], [1.4, 3.48], [2.1, 3.39], [2.1, 3.03]], "other_bands'_tops_eV": ["6.21 (unfinished)"], "moved_with_spin": false, "rise_in_the_cell's_pressure_from_start_to_top_GPa": 3.05}}], "run_times": ["a search for paths on the learned potential PET-MAD-S 1.6 (111 atoms): 5,497 s on 16 vCPUs (AMD EPYC).", "r²SCAN relaxations and elastic bands in our DFT code, for a guest in a void, 18 runs (111 atoms): 16 to 208 s each on one H100.", "searches for saddles and their ends with a learned potential, and not DFT, 9 runs (111 atoms): 14 to 135 s each on one shared H100.", "searches for lower electronic states, and single points in r²SCAN, PBEsol and RPBE, in our DFT code, 6 runs (111 atoms): 84 to 103 s each on one H100.", "a search for paths on the learned potential PET-MAD-S 1.6, 3 runs (111 atoms): 1,651 to 1,995 s each on 4 vCPUs (AMD EPYC).", "r²SCAN relaxation of an element's crystal in our DFT code (2 atoms): 18 s on 8 vCPUs (AMD EPYC).", "PBEsol relaxation of an element's crystal in our DFT code (2 atoms): 12 s on 8 vCPUs (AMD EPYC).", "RPBE relaxation of an element's crystal in our DFT code (2 atoms): 13 s on 8 vCPUs (AMD EPYC).", "searches for lower electronic states, and single points in r²SCAN, PBEsol and RPBE, in our DFT code, 3 runs (110 atoms): 34 to 39 s each on one H200."]}